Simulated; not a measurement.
{"formula": "Pt2ZnAl", "space_group": "I4/mmm", "property": "Bader charges", "method": {"name": "r²SCAN, with Bader's analysis of the density", "program": "our DFT code", "known_error": "In our tests on over 100 crystals, our DFT code's and VASP's mean charges of an element differed by 0.01 e in the median, and by about 0.3 e at most, in perchlorates, where our DFT code's match a calculation with all the electrons."}, "notes": ["A Bader charge is not an oxidation state: in a salt it's usually smaller, and in an alloy it also counts how the atoms share the space.", "Our own script averages the atoms' charges, and gives any maximum of the density on a bond between two like atoms of a non-metal or metalloid to those atoms.", "Electrons between the atoms, as in an electride, count as an atom's unless the density has a maximum there.", "The values leave out spin–orbit coupling."], "caution": "The crystal's structure or ground state is in some doubt; see the notes after the results.", "values": {"mean_charges_e": {"Pt": -1.36, "Zn": 0.59, "Al": 2.13}, "mean_basin_volumes_Å3": {"Pt": 20.7, "Zn": 10.2, "Al": 5.2}}, "structure": {"cell": {"a": 4.006, "c": 7.079}, "sites": [["Pt", "4d", 0, 0.5, 0.25], ["Zn", "2a", 0, 0, 0], ["Al", "2b", 0, 0, 0.5]], "relaxed_in": "r²SCAN", "starting_structure": "a calculated one from the Alexandria database"}, "ground_state": {"method": "r²SCAN", "program": "our DFT code", "energy_above_hull_meV_per_atom": 27, "magnetic_order": "none"}, "notes_on_the_results": {"notes": ["The remaining notes are on the crystal's structure and ground state.", "Another structure of this formula, one from Alexandria in space group P4/mmm, lies 11 meV per atom below the crystal."]}, "run_times": {"this_property": ["Our DFT code, r²SCAN single point with Bader charges (4 atoms, 3,888 k-points): 14 s on 4 vCPUs (AMD EPYC)."]}}